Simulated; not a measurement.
{"material": "amorphous Ni₅₉Zr₃₄Cu₇", "nominal_atomic_percent": {"Cu": 7.0, "Ni": 59.0, "Zr": 34.0}, "how_its_cells_were_made": "The learned potential PET-MAD-S 1.6 cooled 6 melts of about 100 atoms (starting temperature 1800 to 2000 K) at 14 to 15 K/ps, with its pressure corrected to DFT's, to 45% of their starting temperature, and then to 300 K in a few ps. VASP, in r²SCAN at one k-point, without spin, then relaxed each glass's atoms and volume at 0 K. So fast a quench leaves more disorder than a real glass has, and the composition may really crystallise or unmix.", "cell": "Number 5 of 6. One cell's values scatter about the glass's.", "atoms_in_the_cell": {"Cu": 6, "Ni": 59, "Zr": 34}, "structure": {"method": "A learned potential's quench, relaxed in r²SCAN by VASP.", "cubic_cell_side_angstrom": 11.288, "positions_angstrom": {"Cu": [[5.98, 3.54, 9.9], [9.5, 0.17, 8.1], [10.3, 1.67, 2.99], [5.58, 5.74, 10.01], [6.21, 2.47, 5.95], [8.17, 1.31, 1.58]], "Ni": [[1.36, 0.72, 5.63], [2.5, 9.47, 8.33], [2.25, 2.86, 9.67], [9.69, 8.48, 2.14], [2.36, 0.42, 9.51], [7.96, 4.68, 8.92], [1.15, 7.45, 9.86], [0.83, 3.89, 0.45], [4.24, 1.99, 11.02], [2.81, 5.65, 6.75], [1.61, 6.95, 4.85], [10.63, 8.77, 11.03], [10.39, 10.63, 6.05], [6.49, 1.23, 10.39], [8.84, 0.61, 10.42], [10.64, 8.71, 4.37], [5.79, 7.29, 3.75], [11.18, 11.2, 10.22], [2.66, 7.14, 0.64], [4.05, 5.64, 4.65], [3.73, 11.04, 0.55], [10.34, 1.98, 0.48], [3.49, 7.24, 2.92], [10.74, 6.39, 3.28], [3.82, 1.59, 5.4], [4.21, 3.79, 6.18], [9.09, 4.87, 4.31], [7.95, 0.58, 5.99], [8.23, 2.95, 10.82], [6.44, 7.32, 6.1], [4.69, 8.59, 11.18], [8.19, 3.83, 6.29], [5.41, 8.86, 7.6], [2.01, 10.82, 2.27], [8.86, 9.49, 9.64], [5.76, 0.6, 1.22], [8.21, 2.47, 4.04], [1.34, 7.33, 7.4], [0.22, 10.96, 3.84], [0.66, 0.44, 7.81], [7.3, 8.73, 2.52], [3.32, 10.72, 4.5], [8.38, 6.26, 2.19], [11.16, 3.81, 3.88], [10.06, 4.48, 10.49], [10.37, 7.92, 6.52], [8.51, 6.15, 6.85], [6.5, 9.5, 4.69], [8.45, 7.71, 0.22], [3.18, 3.18, 1.76], [7.82, 5.37, 11.17], [3.87, 1.06, 2.58], [2.14, 4.23, 4.94], [3.75, 4.52, 8.59], [4.46, 3.19, 3.79], [4.51, 5.15, 2.35], [3.05, 0.16, 7.19], [10.07, 4.13, 7.87], [7.09, 10.83, 8.66]], "Zr": [[1.97, 9.49, 11.04], [8.84, 10.63, 3.86], [6.56, 4.7, 4.17], [11.11, 5.47, 5.95], [7.76, 2.16, 8.24], [1.22, 8.45, 2.68], [11.2, 9.35, 8.48], [6.81, 7.89, 9.43], [6.05, 3.24, 1.29], [4.54, 2.03, 8.35], [10.23, 2.07, 5.85], [1.89, 2.86, 7.04], [3.37, 4.77, 11.16], [10.56, 10.76, 1.33], [4.57, 9.53, 2.52], [1.78, 5.22, 2.69], [1.05, 5.13, 9.1], [5.41, 11.04, 6.4], [6.15, 1.0, 3.67], [8.48, 7.36, 4.49], [3.61, 7.25, 8.87], [8.2, 9.26, 6.92], [9.34, 3.96, 1.85], [4.01, 8.02, 5.56], [5.99, 6.79, 1.19], [7.35, 10.12, 0.43], [5.97, 5.18, 7.33], [1.41, 9.46, 5.82], [1.69, 2.0, 3.61], [10.93, 2.3, 9.34], [1.7, 1.43, 0.5], [9.65, 6.72, 9.04], [4.75, 10.53, 9.57], [11.01, 6.46, 0.64]]}}, "density": {"method": "The volume that VASP's r²SCAN gave after the learned potential's quench.", "known_error": "Against 31 measured amorphous metals it was 3% high on average, and its root-mean-square error in a change was 9%.", "g_per_cm3": 8.02}, "resistivity": {"method": "Calculated by the Kubo–Greenwood formula, in r²SCAN without spin, by our plane-wave PAW DFT code, at 500 eV on a shifted 3×3×3 mesh. The formula's delta function is broadened to a half-width of 0.1 eV at 1/e of its height. The conductivity is averaged over the axes. The structure is VASP's relaxed one, with no thermal motion, so the temperature enters only by the Fermi function. Spin–orbit coupling, localisation beyond the cell, and a real sample's impurities, voids and surfaces are left out.", "known_error": "It narrowly missed our bar on 93 measured amorphous metals with under 40% of Mn, Fe and Co. It was about 10% low on average, and the root-mean-square error of the logarithm was 26% (32% among films), against 53% for one constant. By a split made afterwards, the 71 that are based on transition metals give 21% against 28%, with 83% of clearly different pairs in the right order, where our bar is 85%. All ten that measure over 300 µΩ cm came out at 0.4 to 0.7 of that. Only one of the 93 held nitrogen, and none was a boride or phosphide of an early transition metal.", "at_300_k_microohm_cm": 167.0, "at_other_broadenings_microohm_cm": {"0.05 eV": 174.0, "0.2 eV": 165.0, "0.4 eV": 158.0}, "notes_on_the_results": {"cautions": ["Among the checked alloys that were calculated at 100 to 200 µΩ cm, one constant did as well as this method (22%), so a small difference from another such alloy may not be real."]}}, "density_of_states": {"method": "Our sums over the same levels, in r²SCAN without spin, by our plane-wave PAW DFT code, each broadened by exp(−x²/s²) with s = 0.15 eV, and counting both spins.", "known_error": "It wasn't checked against measurements. A measured Sommerfeld coefficient is larger than the bare one, by the electrons' coupling to vibrations and spins.", "at_the_fermi_level_per_ev_and_atom": 0.72}, "run_times": ["r²SCAN ground state and Kubo–Greenwood sums in our DFT code (99 atoms): 343 s on 16 vCPUs (AMD EPYC)."]}